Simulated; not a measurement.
{"material": "amorphous Si₅₄K₃₀B₁₆ oxide", "nominal_atomic_percent": {"B": 6.48, "K": 12.15, "O": 59.51, "Si": 21.86}, "how_its_cells_were_made": "The learned potential PET-MAD-S 1.6 cooled 6 melts of about 100 atoms (starting temperature 4000 to 4500 K) at 110 to 120 K/ps, with its pressure corrected to DFT's, to 45% of their starting temperature, and then to 300 K in a few ps. VASP, in r²SCAN+rVV10 without spin, then relaxed each glass's atoms and volume at 0 K. Springs kept the hot anions from pairing. So fast a quench leaves more disorder than a real glass has, and the composition may really crystallise or unmix.", "caution": "Some of these results are doubtful; see the notes after them.", "cell": "Number 1 of 6. One cell's values scatter about the glass's.", "atoms_in_the_cell": {"B": 6, "K": 12, "O": 59, "Si": 22}, "structure": {"method": "A learned potential's quench, last relaxed in r²SCAN+rVV10 by our DFT code.", "cubic_cell_side_angstrom": 11.466, "positions_angstrom": {"B": [[2.85, 9.8, 1.26], [1.72, 7.54, 11.21], [6.27, 9.32, 6.54], [3.79, 5.65, 11.3], [0.4, 9.27, 1.1], [5.13, 10.5, 2.07]], "K": [[6.86, 6.27, 8.26], [10.46, 4.3, 9.44], [6.97, 11.09, 9.22], [2.41, 2.43, 6.86], [0.74, 1.17, 3.96], [9.03, 9.19, 5.16], [4.68, 6.09, 5.33], [6.11, 0.91, 4.81], [9.58, 2.12, 7.08], [5.22, 8.39, 11.11], [8.61, 11.06, 2.39], [1.25, 7.93, 3.94]], "O": [[8.79, 3.41, 0.36], [10.93, 8.92, 7.05], [4.07, 0.52, 9.85], [0.11, 10.13, 4.81], [2.92, 10.09, 11.37], [10.45, 3.45, 2.96], [1.03, 4.96, 3.53], [6.08, 10.44, 2.96], [1.66, 9.41, 1.8], [2.33, 4.93, 8.46], [7.24, 1.35, 0.61], [10.85, 8.72, 1.96], [2.73, 2.73, 2.18], [8.99, 5.18, 7.28], [8.78, 7.61, 2.86], [0.64, 3.86, 1.06], [9.53, 1.24, 4.32], [8.5, 5.18, 2.41], [9.72, 0.91, 0.23], [6.87, 10.44, 6.59], [7.97, 2.72, 2.82], [1.68, 11.39, 9.3], [2.0, 9.65, 6.67], [5.76, 8.18, 6.5], [0.63, 8.08, 0.06], [2.93, 4.66, 0.29], [10.6, 11.19, 9.46], [3.95, 9.7, 2.06], [4.95, 2.36, 11.39], [2.34, 2.2, 11.13], [1.15, 8.71, 8.99], [3.58, 9.6, 8.9], [2.83, 7.34, 7.54], [0.36, 3.31, 5.62], [9.19, 7.35, 0.27], [0.21, 0.04, 7.13], [10.85, 6.05, 1.87], [5.28, 2.0, 2.46], [6.28, 6.4, 2.91], [9.06, 9.9, 11.08], [10.6, 5.68, 5.14], [8.31, 1.89, 9.61], [0.22, 2.13, 8.73], [1.67, 5.67, 5.92], [7.4, 8.28, 9.89], [2.82, 6.99, 10.96], [8.82, 3.7, 5.07], [6.44, 4.3, 1.23], [10.01, 8.02, 9.38], [0.29, 6.53, 8.03], [3.88, 3.0, 9.08], [3.8, 2.39, 4.62], [0.04, 10.46, 0.43], [4.83, 4.88, 7.47], [8.04, 6.18, 4.91], [4.44, 5.44, 10.07], [5.15, 11.35, 0.93], [4.64, 6.18, 0.88], [4.5, 4.48, 3.01]], "Si": [[3.0, 10.78, 9.91], [10.27, 11.0, 11.02], [1.78, 6.08, 7.49], [11.42, 4.59, 2.35], [8.84, 8.37, 10.49], [2.17, 3.37, 0.8], [3.77, 2.05, 10.35], [0.31, 0.58, 8.7], [7.86, 6.35, 3.32], [5.43, 5.33, 1.98], [5.68, 1.41, 1.01], [4.04, 2.88, 3.16], [0.43, 10.1, 6.34], [9.26, 2.71, 3.86], [0.52, 4.77, 5.11], [9.95, 7.4, 1.69], [8.51, 1.91, 11.16], [9.13, 5.18, 5.73], [2.46, 8.84, 8.0], [3.96, 4.62, 8.73], [7.93, 3.85, 1.67], [11.24, 8.05, 8.39]]}}, "density": {"method": "The volume that VASP's r²SCAN+rVV10 gave after the learned potential's quench.", "known_error": "It was 4% from the measured density (root mean square) in 45 oxide glasses and dense films.", "g_per_cm3": 2.31}, "thermal_conductivity": {"method": "Calculated by the harmonic theory of Allen and Feldman, in r²SCAN+rVV10 without spin, by our plane-wave PAW DFT code. That relaxed the cell's atoms again at its volume, to 0.003 eV/Å, and found its force constants by perturbation theory, at 500 eV and Γ. They were interpolated to 4×4×4 wavevectors, with the long-ranged forces of the Born charges. A mode's diffusivity sums its couplings to the others by the heat flux, and we gave that sum's delta function a Gaussian's standard deviation of 1.3 meV, which is four spacings of the lower half of the modes. The modes have Bose–Einstein statistics, and the structure is frozen at every temperature. Anharmonicity, the long free paths of sound waves, any electrons' heat and a film's interfaces are left out.", "known_error": "It usually reads low, and it failed its check on films. For about 55 bulk oxide glasses at room temperature, it gave a median 0.8 of the measured value, and 0.65 to 1.1 for eight in ten. About a quarter of those were measured as diffusivities, which we multiplied by our own heat capacities. For 19 oxide and nitride films the median was 0.8 too, but that range was 0.5 to 1.6, and it predicted the changes between one laboratory's films no better than assuming none. In–Zn and In–Ga–Zn oxides read 0.45 to 0.75, and no oxide of Hf or Zr could be checked. Other temperatures are nearly unchecked, and the cold values can be much lower still, as Si₃N₄'s was at 100 K.", "at_300_k_w_per_m_k": 0.541, "along_x_y_and_z_at_300_k_w_per_m_k": [0.55, 0.576, 0.496], "by_temperature_w_per_m_k": {"100 K": 0.302, "150 K": 0.393, "200 K": 0.457, "250 K": 0.504, "300 K": 0.541, "400 K": 0.593, "500 K": 0.627, "600 K": 0.65}}, "dielectric_response": {"method": "Perturbation theory in r²SCAN+rVV10 by our DFT code, on a shifted 2×2×2 mesh, with the ions' part from the harmonic modes at Γ. One soft mode can dominate that part in a cell.", "known_error": "These weren't themselves checked against measurements. In 356 oxide cells both constants were a median 2% above those of a method in VASP, whose static constant erred by about 25% against measured oxides. That one was 1.6 to 1.8 times too high for five of nine films with much La or Zr, and only 0.4 to 0.6 of the four highest measured constants, those of Nb₂O₅, SrTa₂O₆, LaLuO₃ and a bismuth borate.", "electronic_dielectric_constant": 2.22, "static_dielectric_constant": 6.1, "mean_born_charges_e": {"B": 2.06, "K": 1.18, "O": -1.58, "Si": 3.03}}, "notes_on_the_results": {"caution": ["In this cell, as last relaxed in r²SCAN+rVV10 by our DFT code, boron has only two neighbours within 2 Å at 2 of 6 sites. The learned potential's fast quench often leaves such atoms, which a real glass needn't have. In r²SCAN+rVV10, cells with them typically have a harmonic mode at 1,800 to 2,100 cm⁻¹, which cells without them lack."]}, "run_times": ["r²SCAN+rVV10 relaxation, perturbation theory with a field and Allen–Feldman sums in our DFT code (99 atoms): 383 s on 16 vCPUs (AMD EPYC)."]}